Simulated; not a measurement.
{"formula": "Ba2CaSb2", "space_group": "P2_1/c", "property": "electric field gradients and quadrupole couplings", "method": {"name": "r²SCAN+rVV10", "program": "dft", "known_error": "In our tests on 74 crystals, 83 quadrupole couplings of various elements lay typically 10% from the measured ones, and within 25% four times in five, though small ones can be far off."}, "notes": ["The gradients are for atoms at rest. Vzz is the tensor's principal value of largest size. A coupling is the size of eQVzz/h, for the isotope's tabulated quadrupole moment Q (Stone, IAEA, INDC(NDS)-0833, 2021). A site's number counts its element's sites in the structure's order.", "Spin–orbit coupling is left out, which can move the gradients at and beside Sb. In our tests it moved some heavy elements' by next to nothing, and Bi's in Bi₂Se₃ by over half.", "The remaining notes are on the crystal's structure and ground state.", "The gap in r²SCAN+rVV10 is typically 20 to 30% too narrow, by our tests."], "structure": {"cell": {"a": 10.705, "b": 8.904, "c": 8.727, "beta": 96.34}, "sites": [["Ba", "4e", 0.0776, 0.2302, 0.0259], ["Ba", "4e", 0.3302, 0.6836, 0.9704], ["Ca", "4e", 0.3755, 0.0986, 0.8452], ["Sb", "4e", 0.128, 0.5638, 0.2428], ["Sb", "4e", 0.3932, 0.0912, 0.205]], "relaxed_in": "r²SCAN+rVV10", "starting_structure": "a calculated one from the Alexandria database"}, "values": {"sites": {"Ba1": {"Vzz_1e21_V_per_m2": 7.25, "asymmetry": 0.44, "isotope": "137Ba", "quadrupole_coupling_size_MHz": 41.4, "highest_NQR_line_MHz": 21.4}, "Ba2": {"Vzz_1e21_V_per_m2": 6.5, "asymmetry": 0.58, "isotope": "137Ba", "quadrupole_coupling_size_MHz": 37.1, "highest_NQR_line_MHz": 19.5}, "Ca": {"Vzz_1e21_V_per_m2": 1.27, "asymmetry": 0.16, "isotope": "43Ca", "quadrupole_coupling_size_MHz": 1.26, "highest_NQR_line_MHz": 0.269}, "Sb1": {"Vzz_1e21_V_per_m2": -3.12, "asymmetry": 0.6, "Vzz_axis": "towards a neighbouring Ca", "isotope": "121Sb", "quadrupole_coupling_size_MHz": 41.0, "highest_NQR_line_MHz": 11.6}, "Sb2": {"Vzz_1e21_V_per_m2": 5.13, "asymmetry": 0.77, "Vzz_axis": "at 69° to its shortest bond (to Ca)", "isotope": "121Sb", "quadrupole_coupling_size_MHz": 67.4, "highest_NQR_line_MHz": 18.5}}}, "ground_state": {"method": "r²SCAN+rVV10", "program": "dft", "energy_above_hull_meV_per_atom": 14, "magnetic_order": "none"}, "notes_on_the_results": {"notes": ["By Löwdin's projections, Sb1's p orbital along the axis of Vzz holds 1.39 electrons, and the two across it 1.36 each on average; Sb2's p orbital along the axis of Vzz holds 1.38 electrons, and the two across it 1.41 each on average. These counts move charge from anions to cations, so they compare only between sites with like neighbours, and to about 0.03 electron. In our tests an imbalance of under 0.2 electron followed the gradient poorly."]}, "run_times": {"this_property": ["r²SCAN+rVV10 single point with electric field gradients (20 atoms, 54 k-points): 25 s on 16 vCPUs (AMD EPYC).", "r²SCAN+rVV10 single point (20 atoms, 54 k-points): 34 s on 16 vCPUs (AMD EPYC).", "Together these used 16 vCPU-minutes."]}}